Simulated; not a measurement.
{"formula": "Rb4CeAc3O8", "space_group": "R-3m", "property": "magnetic ordering temperature, exchange couplings and magnons", "method": {"name": "r²SCAN+U (U = 1 eV on Ce) fit to collinear orders' energies, with a classical Monte Carlo", "program": "The DFT code and UppASD 6.0.2", "known_error": "Our tests had too few crystals with such spins to give its error."}, "notes": ["These values belong to the calculated collinear order, which may well not be the real one, and another order would have others.", "The couplings are from the energies of collinear orders, with the relaxed crystal held. 6 runs were made, in cells of up to 32 atoms. The k-meshes have 15 to 18 points.", "The remaining notes are on the crystal's structure and ground state.", "In our tests on UO₂, CeO₂ and CeF₃, the gap in r²SCAN+U was about 1 to 3 eV too narrow (against the measured gaps in Chen and Kaltsoyannis, J. Phys. Chem. C 126, 11426, 2022; Lukens et al., Chemical Science, 2023; and Itoh et al., Journal of Luminescence, 2009).", "r²SCAN+U can choose the wrong magnetic order, or give one to a crystal that really has none."], "caution": "Some of these results are doubtful; see the notes after them.", "structure": {"cell": {"a": 7.656, "c": 19.705}, "sites": [["Rb", "3a", 0, 0, 0], ["Rb", "9e", 0.5, 0, 0], ["Ce", "3b", 0, 0, 0.5], ["Ac", "9d", 0.5, 0, 0.5], ["O", "6c", 0, 0, 0.2292], ["O", "18h", 0.162, 0.838, 0.5615]], "relaxed_in": "r²SCAN+U (U = 1 eV on Ce)", "starting_structure": "a calculated one from the Alexandria database"}, "values": {"curie_temperature_K": null}, "ground_state": {"method": "r²SCAN+U", "program": "dft", "energy_above_hull_meV_per_atom": 7, "magnetic_order": "ferromagnetic", "kind_of_order_is_decided_in_this_method": false}, "notes_on_the_results": {"notes": ["The fit is too poor for any of the figures below to be given as a value. Such a misfit comes from couplings of more than two spins, from orbitals that are filled differently in different orders, or from longer couplings than could be fitted.", "They are fitted to E = −Σ J e·e over pairs of unit vectors, so a positive J favours parallel spins. There are 2 couplings, out to 7.9 Å, which take in those of longer bonds. The fit misses the energies by 0.00 meV per spin, where those energies span 0.02 meV per spin. The spins are Ce 1.0 μB, by the orders' net moments. Spin–orbit coupling is left out, and the functional describes the f moments of Ce badly, so what follows may be far from the truth.", "No coupling reaches 0.01 meV, so its spins are as good as free, and there are no values.", "The remaining notes are on the crystal's structure and ground state.", "The magnetic order is undecided, since the lowest states are too close to rank with confidence. The spins lie 7.7 Å or more apart and hardly couple, so they would be paramagnetic at all but the lowest temperatures."]}, "run_times": {"this_property": ["r²SCAN+U single point, 4 runs (32 atoms, spin-polarised): from 35 s to 49 s (both of those: 15 k-points) on 16 vCPUs (Intel Xeon), summing to 2.7 min.", "r²SCAN+U single point, 2 runs (32 atoms, 16 k-points, spin-polarised): 80 to 86 s each on 4 vCPUs (Intel Xeon).", "Together these used 55 vCPU-minutes."]}}